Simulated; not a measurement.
{"formula": "Zr3Pd4", "space_group": "R-3", "property": "Bader charges", "method": {"name": "r²SCAN, with Bader's analysis of the density", "program": "our DFT code", "known_error": "In our tests on over 100 crystals, our DFT code's and VASP's mean charges of an element differed by 0.01 e in the median, and by about 0.3 e at most, in perchlorates, where our DFT code's match a calculation with all the electrons."}, "notes": ["Sites are numbered by element in the order of the structure's list, and are given only where an element's atoms differ by 0.05 e or more.", "A Bader charge is not an oxidation state: in a salt it's usually smaller, and in an alloy it also counts how the atoms share the space.", "Our own script averages the atoms' charges, and gives any maximum of the density on a bond between two like atoms of a non-metal or metalloid to those atoms.", "Electrons between the atoms, as in an electride, count as an atom's unless the density has a maximum there."], "structure": {"cell": {"a": 12.562, "c": 5.549}, "sites": [["Zr", "18f", 0.0426, 0.2164, 0.2236], ["Pd", "3a", 0, 0, 0], ["Pd", "3b", 0, 0, 0.5], ["Pd", "18f", 0.054, 0.2695, 0.7078]], "relaxed_in": "r²SCAN", "starting_structure": "a calculated one from the Materials Project"}, "values": {"mean_charges_e": {"Zr": 1.7, "Pd": -1.27}, "charges_of_unlike_sites_e": {"Pd1": -1.22, "Pd2": -0.96, "Pd3": -1.33}, "mean_basin_volumes_Å3": {"Zr": 13.8, "Pd": 21.2}}, "ground_state": {"method": "r²SCAN", "program": "our DFT code", "energy_above_hull_meV_per_atom": 19, "magnetic_order": "none"}, "run_times": {"this_property": ["Our DFT code, r²SCAN single point with Bader charges (14 atoms, 432 k-points): 19 s on 16 vCPUs (AMD EPYC)."]}}